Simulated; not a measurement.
{"material": "amorphous As₁₆Se₈₄", "family": "infrared chalcogenide glasses", "design": {"base": "Se", "second": "As", "second_percent": 16, "third": null, "third_percent": 0, "fourth": null, "fourth_percent": 0}, "nominal_atomic_percent": {"As": 16.0, "Se": 84.0}, "method": "One cell of this glass, which learned potentials quenched from the melt and DFT then relaxed. One cell's values scatter about the glass's. The melts were cooled under a load, which was chosen to bring six trial glasses near their measured densities. So fast a quench leaves more disorder than a real glass has, and the composition may really crystallise or unmix. VASP then calculated the cells in r²SCAN+rVV10 at one k-point, without spin. A cell counts as relaxed if no force is over 0.15 eV/Å. A learned potential proposes how the ions follow a strain or a field, and directions in which it slides are pinned. That can leave one cell's modulus a fifth too high. The moduli are Voigt's averages, an upper bound. Neighbours are counted within 0.4 Å of the sum of their covalent radii but not across four-membered rings, and their means are over the atoms. The mean bond length averages each kind of bond's median. The formation energy is from the elements' crystals and molecules, whose runs had their own cutoff and k-meshes, with no correction. The electrons' responses are plain r²SCAN's. The spectrum is of independent electrons on a finer mesh, with the empty bands raised by HSE06's shift. Tauc's line is fitted where α is 100,000 to 400,000 per cm. The index is at 1550 nm, from that spectrum alone. The index leaves out the defects' absorption, below the Tauc gap or under 0.25 eV in r²SCAN. A nearly gapless cell's index can be a fifth from the others'.", "check_against_measurements": {"summary": "Against measurements on chalcogenide films and glasses, this method's mean error, and its root-mean-square error in a change, were: density 3% low and 4% (32 cases, and 1 with no value); Young's modulus 14% low and 20% (32 cases); index 7% high and 11% (18 cases); dielectric constant κ 4% high and 24% (8 cases, and 2 with no value); Tauc gap 22% low and 29% (27 cases). Over amorphous materials of all sorts, they were 1% high and 2% for 50 bond lengths, and 1% high and 13% for 53 coordination numbers. Between like materials the Tauc gap did no better than predicting no change. There were too few cases to judge dielectric constant κ. No formation energy or thermal conductivity was compared.", "properties": {"density": {"bar": "met", "least_change_taken_as_resolved": "10%"}, "Young's modulus": {"bar": "missed, with an error in a change of 20%, against a bar of 13% and 44% for predicting no change", "least_change_taken_as_resolved": "22%"}, "refractive index": {"bar": "missed, with an error in a change of 11%, against a bar of 3.5% and 22% for predicting no change", "least_change_taken_as_resolved": "13%"}, "mean bond length": {"bar": "missed, with an error in a change of 2.7% among films, against a bar of 2% and 22% for predicting no change", "least_change_taken_as_resolved": "4%"}, "mean coordination number": {"bar": "missed, with an error in a change of 13% (15% among films), against a bar of 10% and 69% for predicting no change", "least_change_taken_as_resolved": "17%"}}, "failed": {"Tauc gap, between like materials": "an error in a change of 29%, against a bar of 9% and 24% for predicting no change"}}, "atoms_in_the_cell": {"As": 16, "Se": 84}, "density_g_per_cm3": 4.354, "youngs_modulus_gpa": 15.483, "mean_coordination": 2.14, "mean_bond_length_angstrom": 2.393, "formation_energy_ev_per_atom": 0.044, "bulk_modulus_gpa": 14.383, "shear_modulus_gpa": 5.862, "failures": [], "structure_from_the_learned_potential": {"cubic_cell_side_angstrom": 14.449, "positions_angstrom": {"As": [[5.306, 1.838, 0.282], [10.618, 10.308, 7.241], [10.344, 14.179, 6.747], [6.251, 5.766, 10.712], [6.29, 7.641, 4.683], [14.219, 7.464, 8.36], [8.921, 1.682, 10.212], [5.894, 12.943, 8.766], [13.49, 6.39, 4.797], [1.903, 0.245, 2.547], [3.137, 6.457, 8.936], [2.388, 10.096, 8.534], [4.091, 5.142, 13.469], [1.65, 1.758, 0.561], [5.52, 4.119, 4.367], [12.138, 12.517, 1.171]], "Se": [[4.488, 6.128, 5.294], [7.221, 0.174, 7.549], [11.686, 2.862, 4.824], [7.602, 8.404, 1.499], [2.012, 11.351, 1.191], [3.359, 0.869, 10.394], [12.834, 5.623, 9.048], [11.355, 5.14, 5.071], [12.991, 2.271, 6.788], [5.627, 13.306, 12.366], [3.632, 8.341, 7.48], [8.67, 13.959, 3.268], [9.952, 2.81, 8.356], [5.737, 11.646, 13.933], [13.444, 4.15, 13.403], [9.472, 3.521, 11.656], [8.044, 4.049, 7.754], [3.633, 3.207, 10.422], [14.134, 12.244, 4.083], [5.19, 9.822, 4.82], [3.649, 9.704, 1.665], [12.38, 8.504, 4.369], [2.513, 6.777, 14.303], [14.318, 3.289, 2.987], [8.354, 4.768, 2.232], [0.375, 11.765, 10.837], [11.002, 1.638, 1.244], [4.214, 0.702, 3.048], [7.906, 4.553, 4.597], [0.0, 0.241, 14.072], [12.951, 10.606, 7.475], [9.694, 11.241, 13.415], [5.722, 0.76, 5.84], [7.325, 12.967, 10.715], [4.944, 2.926, 6.396], [3.061, 11.742, 6.841], [10.889, 0.286, 10.461], [3.879, 8.716, 14.004], [10.245, 12.061, 5.607], [3.855, 10.506, 10.43], [8.834, 9.293, 10.497], [3.429, 0.694, 13.751], [10.659, 14.111, 0.058], [5.795, 7.239, 2.375], [12.859, 13.957, 2.938], [12.83, 9.177, 9.375], [10.73, 10.431, 11.53], [1.367, 7.454, 10.175], [13.315, 7.501, 12.15], [1.51, 5.012, 7.257], [12.745, 2.551, 11.711], [6.922, 12.966, 1.533], [7.782, 6.399, 12.48], [13.873, 6.588, 2.431], [2.606, 12.324, 11.309], [2.315, 4.201, 12.101], [8.447, 2.631, 13.552], [1.286, 1.93, 4.206], [2.489, 0.877, 8.09], [0.244, 4.124, 8.968], [1.233, 5.098, 2.173], [0.107, 1.114, 11.895], [10.387, 8.496, 5.592], [9.022, 1.662, 2.659], [7.02, 10.902, 8.006], [6.23, 2.649, 12.61], [10.104, 13.132, 8.933], [6.91, 7.183, 8.877], [5.145, 12.959, 3.012], [8.921, 6.209, 8.197], [10.49, 9.64, 0.591], [11.155, 6.993, 12.789], [14.357, 9.094, 13.558], [7.618, 8.723, 12.389], [12.79, 14.42, 6.591], [13.747, 11.254, 12.861], [9.383, 6.791, 2.012], [10.567, 11.13, 2.384], [0.143, 10.643, 2.459], [11.558, 5.084, 14.266], [4.543, 7.36, 11.062], [7.05, 10.987, 5.677], [4.198, 3.833, 1.094], [1.46, 13.343, 7.62]]}}, "structure_relaxed_by_dft": {"cubic_cell_side_angstrom": 14.402, "positions_angstrom": {"As": [[5.294, 1.954, 0.503], [10.56, 10.246, 7.172], [10.319, 14.162, 6.855], [6.274, 5.735, 10.661], [6.14, 7.639, 4.55], [14.25, 7.205, 8.339], [8.966, 1.34, 10.491], [5.784, 12.907, 8.727], [13.393, 6.633, 4.722], [1.759, 0.319, 2.446], [3.305, 6.587, 9.033], [2.422, 10.161, 8.452], [4.144, 5.176, 13.418], [1.661, 1.665, 0.318], [5.491, 4.137, 4.417], [11.942, 12.548, 1.186]], "Se": [[4.329, 6.137, 5.207], [7.17, 0.168, 7.572], [11.631, 3.245, 4.672], [7.495, 8.459, 1.414], [2.023, 11.395, 1.179], [3.313, 0.71, 10.612], [12.916, 5.454, 9.324], [11.313, 5.428, 5.339], [12.804, 2.485, 6.676], [5.821, 13.161, 12.426], [3.633, 8.374, 7.399], [8.49, 13.924, 3.447], [10.245, 2.402, 8.712], [5.796, 11.455, 13.922], [13.259, 3.945, 13.349], [9.441, 3.321, 11.75], [8.795, 3.79, 7.537], [3.996, 2.989, 10.414], [14.025, 12.256, 4.081], [5.108, 9.837, 4.686], [3.616, 9.702, 1.586], [12.216, 8.704, 4.196], [2.475, 6.84, 13.977], [14.059, 3.072, 2.207], [8.343, 4.845, 2.24], [0.324, 11.588, 10.861], [10.832, 1.714, 1.514], [3.994, 0.841, 3.173], [7.838, 4.716, 4.599], [0.212, 0.054, 13.628], [12.914, 10.375, 7.421], [9.689, 11.24, 13.216], [5.591, 0.849, 5.954], [7.28, 12.59, 10.638], [5.047, 3.084, 6.539], [3.086, 11.816, 6.765], [10.975, 14.325, 10.662], [3.87, 8.795, 13.826], [10.297, 12.068, 5.609], [3.868, 10.541, 10.391], [9.089, 9.067, 10.328], [3.65, 0.506, 13.898], [10.457, 14.236, 0.205], [5.703, 7.227, 2.213], [12.735, 13.965, 2.943], [12.806, 8.975, 9.323], [10.86, 10.393, 11.438], [1.434, 7.567, 10.147], [13.358, 7.406, 12.192], [1.48, 4.967, 7.316], [12.538, 2.369, 11.619], [6.834, 13.132, 1.807], [7.745, 6.407, 12.468], [13.423, 6.582, 2.32], [2.528, 12.289, 11.31], [2.578, 4.335, 11.723], [8.441, 2.736, 13.797], [0.883, 2.053, 3.92], [2.482, 0.88, 8.293], [0.286, 3.856, 8.933], [0.797, 5.127, 1.813], [0.196, 1.276, 11.597], [10.225, 8.566, 5.394], [8.878, 1.719, 3.009], [6.841, 10.835, 7.941], [6.263, 2.639, 12.776], [10.139, 12.923, 8.957], [7.223, 6.864, 8.746], [4.961, 13.065, 3.174], [9.338, 5.908, 8.482], [10.444, 9.643, 0.503], [11.132, 6.913, 12.66], [14.302, 9.001, 13.656], [7.679, 8.722, 12.146], [12.736, 0.166, 6.656], [13.725, 11.158, 12.921], [9.331, 6.883, 1.912], [10.326, 11.123, 2.305], [0.126, 10.683, 2.439], [11.425, 5.042, 14.169], [4.753, 7.582, 10.833], [7.007, 10.909, 5.609], [3.899, 3.885, 1.064], [1.444, 13.359, 7.566]]}}, "run_times": ["melt and quench on a learned NEP in LAMMPS, and an anneal on PET-MAD-S 1.6, 6 runs (100 atoms): 691 to 1,151 s each on 4 vCPUs (AMD EPYC, Intel Xeon).", "r²SCAN+rVV10 relaxation in VASP, 6 runs (100 atoms): 718 to 1,478 s each on 16 vCPUs (AMD EPYC, Intel Xeon).", "r²SCAN response to a field in VASP, with no result, 2 runs: 77 to 5,073 s each on 16 vCPUs (AMD EPYC).", "r²SCAN+rVV10 elastic constants in VASP, 6 runs (100 atoms): 667 to 1,544 s each on 16 vCPUs (AMD EPYC).", "HSE06 levels in VASP, 4 runs (100 atoms): 198 to 293 s each on 16 vCPUs (AMD EPYC).", "r²SCAN optical spectrum in VASP, 4 runs (100 atoms): 544 to 752 s each on 16 vCPUs (AMD EPYC).", "r²SCAN response to a field in VASP, 2 runs (100 atoms): 1,274 to 1,619 s each on 16 vCPUs (AMD EPYC, Intel Xeon).", "r²SCAN+rVV10 force constants in VASP, 2 runs (100 atoms): 526 to 732 s each on 16 vCPUs (AMD EPYC, Intel Xeon)."]}